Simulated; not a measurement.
{"formula": "V3CrPt12", "space_group": "P4/mmm", "property": "orbital make-up of the electronic states", "method": {"name": "r²SCAN, with Löwdin's projections of the states", "program": "our DFT code", "known_error": "In our tests on 61 crystals, our DFT code and VASP agreed within 0.05 eV on a centre and 1 point on a share nine times in ten, but another choice of orbitals often changes a share by 10 to 60% of itself, and typically moves a centre by 0.1 eV, or by 0.3 for an early metal's d and 0.7 for a metal's p."}, "notes": ["Our DFT code projects the states on free atoms' orbitals, made orthogonal by Löwdin's method, and our own script averages over energy, so counts and shares are approximate.", "A shell's centre is the mean energy of the middle 80% of its filled states, over all its element's atoms, and its marks are the means around their 10% and 90% points. Its count includes its share of the bonds, so a formally empty shell has one too.", "Energies are from the Fermi level, and states are counted down to −12 eV, or −17 for V 3d and Cr 3d. A shell may have gaps between its marks, so its centre is a mean and needn't be a level. Weight in a distant band can pull a mark far out, and the centre too.", "Densities of states are of both spins, and are converged to about 5%, except beside narrow peaks and in dips. Those at the Fermi level are averaged over about 0.1 eV, so beside a steep edge they take in its tail.", "The rest of the states lies in shells that aren't named, such as most elements' outer s, or in no orbital, as between the atoms. Most metals' empty p shells aren't projected on, so their neighbours' counts and shares take in part of that weight.", "These states are calculated without spin–orbit coupling, which would split Pt 5d.", "The remaining notes are on the crystal's structure and ground state.", "r²SCAN can give a metal moments that are too large, or that the real one lacks, and can choose the wrong order."], "values": {"filled_shells": {"V 3d": {"electrons_per_atom": 3.7, "centre_eV": -2.24, "lower_mark_eV": -5.7, "upper_mark_eV": -0.3}, "Cr 3d": {"electrons_per_atom": 4.9, "centre_eV": -1.96, "lower_mark_eV": -5.2, "upper_mark_eV": -0.4}, "Pt 5d": {"electrons_per_atom": 8.9, "centre_eV": -3.85, "lower_mark_eV": -6.2, "upper_mark_eV": -1.2}}, "states_at_the_fermi_level_per_eV_per_atom": 0.96, "mean_states_per_eV_per_atom_in_ranges_from_the_fermi_level": {"−1.5 to 0 eV": 0.89, "−0.3 to 0 eV": 1.01, "0 to 0.3 eV": 0.84, "0 to 1.5 eV": 0.76}, "shares_at_the_fermi_level_percent": {"Pt 5d": 61, "V 3d": 28, "Cr 3d": 6, "the rest": 4}, "states_at_the_fermi_level_per_eV_per_atom_of_its_element": {"V 3d": 1.46, "Cr 3d": 0.96, "Pt 5d": 0.79}}, "structure": {"cell": {"a": 3.895, "c": 15.597}, "sites": [["V", "1a", 0, 0, 0], ["V", "2g", 0, 0, 0.2525], ["Cr", "1b", 0, 0, 0.5], ["Pt", "1c", 0.5, 0.5, 0], ["Pt", "1d", 0.5, 0.5, 0.5], ["Pt", "2h", 0.5, 0.5, 0.2489], ["Pt", "4i", 0, 0.5, 0.1247], ["Pt", "4i", 0, 0.5, 0.3726]], "relaxed_in": "r²SCAN", "starting_structure": "a calculated one from the Alexandria database"}, "ground_state": {"method": "r²SCAN", "program": "our DFT code", "energy_above_hull_meV_per_atom": 0, "magnetic_order": "ferromagnetic"}, "notes_on_the_results": {"notes": ["Within 1.5 eV of the Fermi level the density of states, per eV and atom and averaged over about 0.1 eV, is highest (1.07) at −0.30 eV. Within 1.5 eV of the Fermi level it is lowest (0.57) at +0.65 eV."]}, "run_times": {"this_property": ["Our DFT code, r²SCAN single point with density of states (16 atoms, 243 k-points, 1,445-point k-mesh for the density of states, spin-polarised): 61 s on 16 vCPUs (AMD EPYC)."]}}